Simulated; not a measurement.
{"formula": "GdFe2GeP", "space_group": "I4mm", "property": "relaxed structure and formation energy", "method": {"name": "r²SCAN", "program": "dft", "known_error": "On magnetic metals in our tests, it missed measured formation enthalpies by 0.08 eV per atom and volumes by 2% on average. Its competing phases and elements may have used any of our builds. Put on one zero, their energies agreed within 0.13 meV per atom in nine of ten, but about one magnetic run in fifty ended in another state."}, "notes": ["A learned potential took the relaxation's first steps, and DFT finished it. No distortion of lower symmetry was looked for, except any that an order of spins or orbitals brings, so the crystal may be unstable against one.", "The hull is built from a list of measured and predicted phases of these elements, in the same method. Most of those were relaxed by a learned potential and then loosely by DFT, which in a few left the potential's cell as it was.", "In our tests the cohesive energies of 22 transition metals missed by 0.4 eV per atom on average, and a compound carries its elements' errors in proportion.", "The states at the Fermi level are averaged over about 0.1 eV.", "Our list of phases has no other structure of this formula, so none was compared.", "r²SCAN puts the magnetic metals Cr, Fe and Co too low in energy beside many of their compounds, so one that has been made can seem unstable, most of all where that element is among its competing phases. In our tests, the formation energies of CoSb, Co₂P, Zr₂Co, HfCo₂, FeGe, FeSi and Cr₃Si lay about 0.1 to 0.2 eV per atom above measured ones, but those of Pt's alloys with Cr or Fe (CrPt₃, FePt, FePt₃ and Fe₃Pt) lay about as far below.", "r²SCAN can give a metal moments that are too large, or that the real one lacks, and can choose the wrong order."], "caution": "Some of these results are doubtful; see the notes after them.", "structure": {"cell": {"a": 3.938, "c": 10.166}, "sites": [["Gd", "2a", 0, 0, 0], ["Fe", "4b", 0, 0.5, 0.2373], ["Ge", "2a", 0, 0, 0.3719], ["P", "2a", 0, 0, 0.6239]], "relaxed_in": "r²SCAN", "before_relaxation": {"source": "a calculated one from the Open Quantum Materials Database", "space_group": "I4mm", "cell": {"a": 3.933, "c": 9.756}, "sites": [["Gd", "2a", 0, 0, 0], ["Fe", "4b", 0, 0.5, 0.2392], ["Ge", "2a", 0, 0, 0.3695], ["P", "2a", 0, 0, 0.6373]]}}, "values": {"formation_energy_eV_per_atom": -0.637, "energy_above_hull_meV_per_atom": 119, "cohesive_energy_eV_per_atom": 4.76, "band_gap_eV": 0.0, "states_at_fermi_level_per_eV_per_atom": 0.36, "unenhanced_sommerfeld_coefficient_mJ_per_K2_per_mol_of_atoms": 0.85, "density_g_per_cm3": 7.85, "volume_Å3_per_atom": 15.76, "magnetic_order": "antiferromagnetic", "kind_of_order_is_decided_in_this_method": true, "net_moment_μB_per_formula_unit": 0.0, "dimensions_of_bonding": 3, "is_polar": true, "nearest_neighbours_Å": {"Fe–P": 2.28, "Fe–Ge": 2.4, "Gd–P": 3.06}, "neighbours": {"Gd": "4 P at 3.06 Å, 4 Ge at 3.07 Å and 8 Fe (4 at 3.11 and 4 at 3.32 Å) [1 more P at 3.82 Å]", "Fe": "2 P at 2.28 Å, 2 Ge at 2.40 Å, 4 Fe at 2.78 Å and 4 Gd (2 at 3.11 and 2 at 3.32 Å)", "Ge": "4 Fe at 2.40 Å, 1 P at 2.56 Å and 4 Gd at 3.07 Å", "P": "4 Fe at 2.28 Å, 1 Ge at 2.56 Å and 4 Gd at 3.06 Å"}, "shortest_distances_of_other_pairs_Å": {"Gd–Gd": 3.94, "Ge–Ge": 3.94}, "lowest_mixture_of_other_formulas": [{"formula": "Fe3Ge", "space_group": "Pm-3m", "share_of_atoms": 0.533, "formation_energy_eV_per_atom": -0.075, "structure_is_from": "the Materials Project"}, {"formula": "GdP", "space_group": "Fm-3m", "share_of_atoms": 0.4, "formation_energy_eV_per_atom": -1.79, "structure_is_from": "the Materials Project"}, {"formula": "Ge", "share_of_atoms": 0.067}], "energy_above_that_mixture_meV_per_atom": 119}, "notes_on_the_results": {"notes": ["Through its 4 P, Gd shares edges with 4 Gd, and corners with 4 Gd (Gd–P–Gd 131°). That count leaves out Fe and Ge.", "The formation energy is relative to ferromagnetic hcp Gd, ferromagnetic bcc Fe, diamond Ge and black P (measured enthalpies usually start from red P or else from white P, which lies higher).", "In its magnetic order, a distortion strains the crystal by up to 1.5% and shifts atoms by up to 0.01 Å, which is averaged out in the structure that is given."]}, "run_times": {"relaxation_and_ground_state": ["The learned potential PET-OMat, first guess at the structure, which DFT may not use (5 atoms): 6 s on 4 vCPUs (AMD EPYC).", "r²SCAN single point, 11 runs (spin-polarised): from 13 s (5 atoms, 392 k-points, light settings) to 44 s (5 atoms, 1,125 k-points) on 4 vCPUs (Intel Xeon), summing to 4.7 min.", "r²SCAN single point, 8 runs (10 atoms, spin-polarised): from 8 s (200 k-points, light settings) to 49 s (600 k-points) on 16 vCPUs (Intel Xeon), summing to 3.0 min.", "r²SCAN relaxation, 3 runs (5 atoms, 512 k-points, spin-polarised): from 32 s (5 steps) to 73 s (8 steps) on 4 vCPUs (Intel Xeon), summing to 2.3 min.", "r²SCAN relaxation, 5 runs (spin-polarised): from 16 s (5 atoms, 480 k-points, 3 steps) to 65 s (10 atoms, 256 k-points, 8 steps) on 16 vCPUs (Intel Xeon), summing to 3.6 min.", "r²SCAN single point with band energies (10 atoms, 600 k-points, bands at 393 k-points, spin-polarised): 2.5 min on 16 vCPUs (Intel Xeon).", "Together these used 2.9 vCPU-hours."]}}